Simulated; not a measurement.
{"formula": "CuNb3O8", "space_group": "P2_1/c", "property": "point defect", "of": {"defect": "Nb on Cu's site"}, "method": {"name": "HSE06 supercell at one k-point, with the atoms held where r²SCAN left them after a search in PBEsol, and corrected for its size", "program": "VASP 6.6.1, with our DFT code for the band gap and the permittivities, and pydefect 0.10.1 for the correction"}, "notes": ["Charges from +4 to 0 were calculated, in a supercell of 96 atoms whose images lie 9.1 Å apart. There, at one mean-value k-point, away from Γ, VASP relaxed 20 defect structures with PBEsol, and then, with r²SCAN, the best at each charge that the defect held. A relaxation stops, often at its first step in the second functional, once it is predicted to gain under 4 meV more in the first or 8 meV in the second, and that gain is counted. One that runs out of steps may have up to 50 meV left. The size correction (after Kumagai and Oba) uses a static permittivity of 28 to 54 by axis.", "Only the nearest neighbours are listed, so longer bonds may be left out.", "The remaining notes are on the crystal's structure and ground state.", "r²SCAN binds monovalent Cu in oxides too weakly against divalent Cu and the metal, by about 0.1 eV for each Cu atom in our test against measurement. So it makes Cu₂O unstable against CuO and Cu, though the real one is stable.", "r²SCAN puts Cu's and Ag's filled d levels too high, so such a compound's gap is typically 0.8 to 1.5 eV too narrow, and can close."], "caution": "Some of these results are doubtful; see the notes after them.", "structure": {"cell": {"a": 7.523, "b": 5.047, "c": 15.314, "beta": 107.35}, "sites": [["Cu", "4e", 0.2409, 0.244, 0.0801], ["Nb", "4e", 0.0164, 0.7448, 0.1645], ["Nb", "4e", 0.2478, 0.7494, 0.4242], ["Nb", "4e", 0.4911, 0.2378, 0.3324], ["O", "4e", 0.0032, 0.0692, 0.0987], ["O", "4e", 0.0849, 0.581, 0.7844], ["O", "4e", 0.1475, 0.0734, 0.4527], ["O", "4e", 0.2349, 0.6025, 0.1549], ["O", "4e", 0.2782, 0.0781, 0.8452], ["O", "4e", 0.3507, 0.6028, 0.5387], ["O", "4e", 0.416, 0.0724, 0.2182], ["O", "4e", 0.4585, 0.5737, 0.8995]], "relaxed_in": "r²SCAN", "starting_structure": "a calculated one from the Materials Project"}, "values": {"host_band_gap_eV": 1.77, "further_charges_may_be_stable": true}, "ground_state": {"method": "r²SCAN", "program": "our DFT code", "energy_above_hull_meV_per_atom": 18, "magnetic_order": "none"}, "notes_on_the_results": {"notes": ["VASP then ran HSE06 on six of the defect's structures and on the perfect cell, with the atoms held. Those are the states that were stable in r²SCAN or might become so, with any other spin that lay lowest in PBEsol but that neither of the two could hold, and the hybrid hasn't tested any other charge. The valence-band top is the perfect cell's highest level, moved by r²SCAN's step from its k-point to the true top, and the gap of 1.8 eV is HSE06's by our DFT code.", "As the Fermi level rises through the gap, the defect's charge goes from +4 to +3, then +2, then 0. (+4/+3) lies 0.72 eV above the valence-band top and 1.06 eV below the conduction-band bottom. (+3/+2) lies 1.01 eV above the valence-band top and 0.76 eV below the conduction-band bottom. (+2/0) lies 1.21 eV above the valence-band top and 0.57 eV below the conduction-band bottom. It takes more than one electron at once, but there the charge +1 lies 0.02 eV higher, so near that a negative U isn't shown. No negative state was found to be stable in the gap.", "Counting from the valence-band top, the study from r²SCAN's energies, in the same gap, has (+4/+3) at 1.02 eV; (+3/+2) at 1.16 eV; (+2/+1) at 1.29 eV; (+1/0) at 1.34 eV.", "At a charge of +4, it has 6 O at 1.91 to 2.18 Å, where Cu had 6 O at 2.08 to 2.37 Å. At a charge of +3, with one unpaired electron and 67% of the atoms' spin on one Nb, it has 6 O at 1.94 to 2.17 Å, where Cu had 6 O at 2.08 to 2.37 Å. At a charge of +2, it has 6 O at 1.95 to 2.18 Å, where Cu had 6 O at 2.08 to 2.37 Å, and lies 0.3 Å off the site. At a charge of 0, it has 6 O at 2.07 to 2.17 Å, where Cu had 6 O at 2.08 to 2.37 Å, and lies 0.3 Å off the site.", "At a charge of +4, HSE06 leaves a force of 1.2 eV/Å, net of any in the perfect cell, on an atom, so that state might gain up to some tenths of an eV by relaxing.", "Where Nb has a partly filled d or f shell, its levels are less sure, since its structures and spins come from semilocal functionals, and a hybrid too can misplace such a shell. No run was made at a negative charge, since the search stops where PBEsol shows no level of the defect's own for more electrons, so such a state isn't ruled out. Not every starting structure settled in the search for a distortion that traps an electron at a charge of +4, so a lower state at a charge of +3 may have been missed.", "In r²SCAN another spin lay about as low at a charge of +2. The hybrid may not have been run with that spin, so such a charge may be more stable than it seems here."], "on_the_method": {"known_error": "This sort of defect wasn't checked systematically, but donors' levels deeper than 0.1 eV were 0.3 eV from measured ones on average, and anion vacancies' 0.5 eV."}}, "run_times": {"this_property": ["Our DFT code, r²SCAN single point (48 atoms, 18 k-points): 26 s on 4 vCPUs (AMD EPYC).", "Our DFT code, HSE06 single point with band energies (48 atoms, 32 k-points, bands at 2 k-points): 9.2 min on 32 vCPUs (AMD EPYC).", "Our DFT code, r²SCAN single point with band energies (48 atoms, 36 k-points, bands at 4 k-points): 18 s on 16 vCPUs (AMD EPYC).", "Our DFT code, r²SCAN DFPT Γ-point phonons, permittivity and Born charges with their ground state (48 atoms, 48 k-points, further k-points of its own for the field's response): 11 min on 16 vCPUs (AMD EPYC).", "pydefect, finite-size charge corrections, 35 runs: 2 to 7 s each on 4 vCPUs, summing to 1.7 min.", "Its runs, timed or not, include those on the perfect crystal, and the semilocal search for the defect's structures."]}}